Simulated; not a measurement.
{"material": "amorphous Si₀.₇Hf₀.₃O₂ on monolayer WSe₂", "family": "amorphous insulators on monolayer channels", "design": {"channel": "WSe2", "host": "Si", "guest": "Hf", "share": 0.3, "nitrogen": 0}, "what": "one periodic stack of amorphous Si₀.₇Hf₀.₃O₂ and monolayer WSe₂, with two interfaces", "formula": "Hf13W12H8O90Se24Si30", "method": "A stack is periodic, with one perfect trigonal prismatic sheet of 12 formula units between the two faces of a film of the insulator. The film was melted and quenched alone by the learned potential PET-MAD, with every mass set to 25 u, and four hydrogens on each face, which extra anions balance (two H₂O in an oxide). Restraints kept it within 21 Å, the anions apart, and each hydrogen on an anion near its face. That potential, with D3's dispersion, laid the sheet on the film and set the stack's height. Then r²SCAN+rVV10 relaxed its atoms for up to about eight steps at Γ, and r²SCAN at one other k-point lined up the sheet and the film's middle by the potentials at their atoms. The insulator's edges are medians over 6 cells of the glass alone, which PET-MAD quenched and r²SCAN relaxed. They are from PBE0 with 1/ε∞ of exact exchange, in one snapshot of PET-MAD's zero-point and 300 K vibrations. The sheet is cut from the 2H crystal, as r²SCAN+rVV10 relaxes that. Its edges are the free sheet's in HSE06, each moved as spin–orbit coupling moves r²SCAN's. The code is our DFT code, but for the crystal, the spin–orbit shifts and the glass's ε∞, which are VASP's.", "check_against_measurements": {"summary": "This method failed its check, against 20 barriers for holes by photoemission on MoS₂ and WS₂ of one or more layers. A change of insulator was 1.31 eV off (root mean square), where 0.5 was allowed and predicting no change gives 1.28. The values were 1.0 eV off, and the worst, one each of TiO₂ and ZnO, 2.5 eV. Three changes of channel on silica were 0.95 eV off, against 0.57. Six conduction edges by internal photoemission were from 0.4 eV too low to 1.4 eV too high. These figures are from before hydrogen was tethered to the anions in the melt. The channel's gap, which the barrier for electrons subtracts, is unchecked, as are the density, the permittivity and the bonds.", "properties": {}}, "caveats": ["The barriers rest on the dipoles of the film's faces, which the potential and the assumed amount of hydrogen set, and the standard errors leave that out. The potential feels no long-range field, and nothing keeps a film unpolarised. So a stack's barriers are for the film's middle, between faces whose own can differ by 2 eV. An insulator that is grown on a sheet may meet it quite differently, and its screening of the sheet's gap isn't included.", "A stack has a gap if r²SCAN gives it over 0.3 eV at its one k-point. The others are averaged in, and the mean is unsound if they are the majority.", "By our own rule, a cell is partly crystallised if its cations' strongest Bragg peak is over half a perfect crystal's. Glassy ones have 0.15 to 0.4 of it, and some lie between.", "The hybrid's gaps of these glasses can miss those of real films by about 2 eV either way. Silica's is 9.9 eV against a measured 8.9 (Afanas'ev and Stesmans, 2000).", "The quick quench leaves defects in some films, such as molecules of water, or silicon with under four anions."], "against_photoemission": "This very pair wasn't compared. In the check's SiO₂ on multilayer WSe₂, the insulator's conduction edge over the channel's valence edge is 0.41 eV below one group's measured value. This design may miss by another amount.", "this_stack": {"electron_barrier_ev": 1.519, "hole_barrier_ev": 5.165, "r2scan_gap_at_one_k_point_ev": 2.296}, "mean_of_all_stacks": {"electron_barrier_ev": 1.979, "hole_barrier_ev": 4.705, "percent_with_a_gap": 100.0}, "partly_crystallised": false, "strongest_bragg_peak_of_the_cations": 0.188, "closest_pair_across_without_hydrogen": {"atoms": "Se–O", "angstrom": 3.08}, "hydrogens_on_no_anion": 0, "oxygens_with_two_or_more_hydrogens": 0, "silicons_with_under_four_anions": 0, "quench_ps": 14.7, "structure_from_learned_potential": {"lattice_angstrom": [[11.424, 0.0, 0.0], [-5.712, 9.894, 0.0], [0.0, 0.0, 27.297]], "sites_fractional": [["W", 0.1705, 0.6632, 0.0566], ["Se", 0.838, 0.3291, 0.9955], ["Se", 0.8376, 0.3303, 0.1172], ["W", 0.3374, 0.9968, 0.0567], ["Se", 0.0045, 0.663, 0.9951], ["Se", 0.0032, 0.663, 0.1168], ["W", 0.1724, 0.1631, 0.0567], ["Se", 0.8383, 0.8307, 0.9952], ["Se", 0.8391, 0.8305, 0.116], ["W", 0.3376, 0.4962, 0.0561], ["Se", 0.0065, 0.1637, 0.9964], ["Se", 0.0052, 0.1637, 0.1176], ["W", 0.5043, 0.8305, 0.0561], ["Se", 0.1709, 0.4964, 0.9955], ["Se", 0.1717, 0.4968, 0.1173], ["W", 0.5044, 0.3295, 0.0563], ["Se", 0.1725, 0.9977, 0.9951], ["Se", 0.1708, 0.9962, 0.1177], ["W", 0.6711, 0.6631, 0.0558], ["Se", 0.3382, 0.3297, 0.9953], ["Se", 0.3382, 0.3303, 0.1173], ["W", 0.8387, 0.9976, 0.0563], ["Se", 0.5044, 0.6636, 0.9952], ["Se", 0.5042, 0.6636, 0.1162], ["W", 0.671, 0.163, 0.0565], ["Se", 0.3368, 0.8301, 0.996], ["Se", 0.3378, 0.8298, 0.1176], ["W", 0.8371, 0.4964, 0.056], ["Se", 0.5044, 0.1626, 0.9955], ["Se", 0.5044, 0.1633, 0.1176], ["W", 0.0059, 0.8307, 0.0558], ["Se", 0.6704, 0.4961, 0.995], ["Se", 0.6707, 0.4973, 0.1171], ["W", 0.0049, 0.3302, 0.0567], ["Se", 0.6717, 0.997, 0.9955], ["Se", 0.6711, 0.996, 0.1172], ["O", 0.5729, 0.746, 0.8326], ["O", 0.8332, 0.4879, 0.799], ["O", 0.1597, 0.5946, 0.6101], ["O", 0.1431, 0.8118, 0.6696], ["O", 0.9181, 0.7752, 0.6233], ["Hf", 0.0575, 0.7102, 0.6094], ["O", 0.5233, 0.6287, 0.7464], ["O", 0.2539, 0.9268, 0.464], ["O", 0.2561, 0.8709, 0.7678], ["O", 0.6587, 0.8786, 0.4038], ["Si", 0.8581, 0.6248, 0.4865], ["Hf", 0.0951, 0.8455, 0.7334], ["Si", 0.1799, 0.7126, 0.2654], ["Si", 0.2019, 0.1768, 0.5949], ["Si", 0.3312, 0.285, 0.809], ["O", 0.7248, 0.2794, 0.72], ["O", 0.1944, 0.1567, 0.8325], ["Si", 0.1439, 0.7818, 0.4866], ["O", 0.183, 0.2523, 0.3735], ["O", 0.9189, 0.3162, 0.4514], ["O", 0.6825, 0.7348, 0.2089], ["O", 0.826, 0.2257, 0.8133], ["Si", 0.6375, 0.7131, 0.786], ["O", 0.4399, 0.8177, 0.4871], ["O", 0.255, 0.5274, 0.7137], ["O", 0.1656, 0.6919, 0.326], ["Si", 0.3213, 0.6659, 0.4783], ["Hf", 0.2485, 0.2128, 0.6991], ["Si", 0.8901, 0.2218, 0.5635], ["O", 0.4401, 0.503, 0.2226], ["Si", 0.587, 0.5624, 0.4507], ["Si", 0.194, 0.4216, 0.7598], ["Si", 0.2744, 0.0142, 0.4149], ["O", 0.6463, 0.408, 0.6443], ["O", 0.296, 0.4051, 0.796], ["O", 0.368, 0.6225, 0.4288], ["O", 0.312, 0.5948, 0.5321], ["O", 0.0039, 0.139, 0.4449], ["O", 0.5079, 0.6842, 0.2829], ["Si", 0.405, 0.895, 0.7546], ["Si", 0.8576, 0.1221, 0.8415], ["O", 0.6276, 0.8596, 0.6782], ["Si", 0.3083, 0.8397, 0.3327], ["Hf", 0.45, 0.6612, 0.6854], ["O", 0.7555, 0.8485, 0.7584], ["O", 0.8762, 0.5356, 0.611], ["O", 0.659, 0.4824, 0.7333], ["O", 0.143, 0.253, 0.6311], ["O", 0.3079, 0.2812, 0.5549], ["Si", 0.6507, 0.1176, 0.708], ["Hf", 0.7296, 0.6063, 0.5981], ["O", 0.9521, 0.193, 0.8892], ["O", 0.5295, 0.5491, 0.3953], ["Si", 0.763, 0.9401, 0.7125], ["O", 0.9371, 0.0206, 0.3604], ["O", 0.3973, 0.7804, 0.7199], ["O", 0.8389, 0.8608, 0.4368], ["Si", 0.5554, 0.9634, 0.5028], ["O", 0.433, 0.8244, 0.3506], ["O", 0.6832, 0.3092, 0.4499], ["Si", 0.5288, 0.1952, 0.4627], ["O", 0.8907, 0.9855, 0.6768], ["O", 0.613, 0.6098, 0.6573], ["O", 0.6568, 0.557, 0.2775], ["O", 0.3548, 0.2255, 0.7592], ["Hf", 0.3133, 0.4281, 0.4054], ["Si", 0.0671, 0.0449, 0.8014], ["O", 0.4152, 0.3853, 0.6849], ["O", 0.7233, 0.7711, 0.3406], ["Si", 0.8153, 0.344, 0.4826], ["O", 0.1799, 0.3943, 0.457], ["Hf", 0.2982, 0.5026, 0.267], ["O", 0.9391, 0.3217, 0.6111], ["O", 0.2632, 0.1244, 0.6386], ["O", 0.1408, 0.0253, 0.4086], ["O", 0.7137, 0.8132, 0.5891], ["Hf", 0.8001, 0.3573, 0.6491], ["Si", 0.7012, 0.8503, 0.4599], ["O", 0.7141, 0.9967, 0.8587], ["O", 0.6986, 0.9605, 0.4953], ["O", 0.4973, 0.0399, 0.7263], ["O", 0.2934, 0.9467, 0.3663], ["O", 0.4882, 0.2392, 0.5134], ["O", 0.3199, 0.5178, 0.6265], ["O", 0.4506, 0.4269, 0.4736], ["O", 0.5705, 0.4788, 0.5573], ["O", 0.0311, 0.8908, 0.8176], ["O", 0.0534, 0.7112, 0.2379], ["O", 0.749, 0.0672, 0.7321], ["O", 0.481, 0.8488, 0.8992], ["O", 0.9982, 0.7366, 0.4618], ["Si", 0.5625, 0.8774, 0.8478], ["O", 0.3276, 0.5202, 0.3409], ["Si", 0.579, 0.62, 0.2472], ["O", 0.0186, 0.2604, 0.5292], ["O", 0.1827, 0.6682, 0.4707], ["O", 0.6064, 0.6971, 0.4786], ["O", 0.4492, 0.3396, 0.8498], ["Hf", 0.5133, 0.7085, 0.3562], ["Si", 0.5767, 0.465, 0.6833], ["O", 0.7282, 0.5656, 0.4499], ["Si", 0.0312, 0.2783, 0.4701], ["Hf", 0.1227, 0.4101, 0.6554], ["O", 0.7148, 0.6371, 0.8075], ["O", 0.4848, 0.9106, 0.8058], ["Si", 0.7822, 0.5768, 0.77], ["Hf", 0.6289, 0.9316, 0.6076], ["O", 0.8293, 0.6835, 0.5349], ["Si", 0.8042, 0.8861, 0.3797], ["O", 0.967, 0.4278, 0.6937], ["O", 0.6722, 0.126, 0.6481], ["O", 0.7841, 0.252, 0.5331], ["O", 0.5477, 0.9955, 0.5588], ["O", 0.827, 0.0703, 0.5847], ["Hf", 0.8956, 0.3763, 0.7684], ["Si", 0.4531, 0.3557, 0.5282], ["Hf", 0.9063, 0.9381, 0.6078], ["O", 0.0749, 0.0491, 0.5701], ["O", 0.9129, 0.6896, 0.7404], ["O", 0.3104, 0.8682, 0.2726], ["O", 0.1221, 0.288, 0.7223], ["Si", 0.0686, 0.1115, 0.3963], ["O", 0.5432, 0.0635, 0.4658], ["O", 0.1576, 0.3165, 0.2628], ["O", 0.0858, 0.4446, 0.7885], ["O", 0.139, 0.7891, 0.5459], ["O", 0.2173, 0.607, 0.2406], ["O", 0.1008, 0.03, 0.7429], ["O", 0.4106, 0.1634, 0.4226], ["O", 0.9435, 0.0723, 0.8082], ["Si", 0.3094, 0.6249, 0.5895], ["O", 0.4374, 0.7609, 0.6121], ["O", 0.8799, 0.4978, 0.5002], ["H", 0.0044, 0.6391, 0.2149], ["H", 0.7759, 0.7662, 0.2159], ["H", 0.1186, 0.2379, 0.2833], ["H", 0.7113, 0.6155, 0.3039], ["H", 0.5297, 0.4245, 0.8431], ["H", 0.0648, 0.8798, 0.8485], ["H", 0.3863, 0.7835, 0.8977], ["H", 0.9233, 0.2418, 0.9101]]}, "structure_after_r2scan": {"lattice_angstrom": [[11.424, 0.0, 0.0], [-5.712, 9.894, 0.0], [0.0, 0.0, 27.297]], "sites_fractional": [["W", 0.1696, 0.5784, 0.0544], ["Se", 0.8366, 0.247, 0.9936], ["Se", 0.8365, 0.2462, 0.1148], ["W", 0.3371, 0.9135, 0.0538], ["Se", 0.0041, 0.5794, 0.9928], ["Se", 0.0034, 0.5801, 0.1153], ["W", 0.1707, 0.0797, 0.0538], ["Se", 0.8379, 0.7473, 0.9924], ["Se", 0.8379, 0.7463, 0.114], ["W", 0.3369, 0.4131, 0.0533], ["Se", 0.0044, 0.0797, 0.9928], ["Se", 0.004, 0.0796, 0.1152], ["W", 0.5045, 0.7466, 0.0533], ["Se", 0.1699, 0.4131, 0.9926], ["Se", 0.1713, 0.4126, 0.1155], ["W", 0.5039, 0.2466, 0.0537], ["Se", 0.1712, 0.9137, 0.9923], ["Se", 0.171, 0.9135, 0.1151], ["W", 0.6699, 0.5794, 0.0531], ["Se", 0.3371, 0.2461, 0.9924], ["Se", 0.3373, 0.2471, 0.1149], ["W", 0.8371, 0.9139, 0.0538], ["Se", 0.5035, 0.5797, 0.9918], ["Se", 0.5034, 0.5794, 0.1139], ["W", 0.6694, 0.0787, 0.0537], ["Se", 0.3347, 0.7444, 0.9935], ["Se", 0.338, 0.7466, 0.115], ["W", 0.8365, 0.4141, 0.054], ["Se", 0.5035, 0.0799, 0.9925], ["Se", 0.5037, 0.0798, 0.1151], ["W", 0.0052, 0.7471, 0.0535], ["Se", 0.6702, 0.4127, 0.9923], ["Se", 0.6696, 0.4138, 0.1151], ["W", 0.0046, 0.2465, 0.0541], ["Se", 0.6712, 0.9134, 0.9923], ["Se", 0.67, 0.9131, 0.1149], ["O", 0.5824, 0.7708, 0.8357], ["O", 0.8344, 0.5084, 0.8005], ["O", 0.1635, 0.6198, 0.6119], ["O", 0.1458, 0.8381, 0.6708], ["O", 0.9237, 0.8014, 0.6231], ["Hf", 0.0618, 0.7355, 0.6106], ["O", 0.5262, 0.6552, 0.7485], ["O", 0.2529, 0.9466, 0.4639], ["O", 0.2602, 0.8912, 0.7679], ["O", 0.6572, 0.902, 0.4045], ["Si", 0.857, 0.6469, 0.4871], ["Hf", 0.0976, 0.8656, 0.7354], ["Si", 0.1819, 0.7375, 0.2642], ["Si", 0.2061, 0.2023, 0.5962], ["Si", 0.3348, 0.306, 0.8102], ["O", 0.7283, 0.3028, 0.7213], ["O", 0.1965, 0.1766, 0.8318], ["Si", 0.1425, 0.8025, 0.4869], ["O", 0.1853, 0.2743, 0.376], ["O", 0.9144, 0.3349, 0.4528], ["O", 0.6712, 0.7332, 0.2078], ["O", 0.8367, 0.2502, 0.8141], ["Si", 0.6425, 0.7383, 0.7877], ["O", 0.4342, 0.8387, 0.4906], ["O", 0.2597, 0.5488, 0.7149], ["O", 0.1661, 0.7167, 0.325], ["Si", 0.3188, 0.6863, 0.4794], ["Hf", 0.2522, 0.2364, 0.7006], ["Si", 0.8921, 0.2458, 0.5646], ["O", 0.4278, 0.5061, 0.2274], ["Si", 0.5858, 0.5848, 0.4513], ["Si", 0.1985, 0.4447, 0.7615], ["Si", 0.2731, 0.0352, 0.4151], ["O", 0.6488, 0.4308, 0.6462], ["O", 0.2998, 0.4267, 0.7974], ["O", 0.3692, 0.6472, 0.4302], ["O", 0.309, 0.6131, 0.5329], ["O", 0.0056, 0.1621, 0.4468], ["O", 0.5051, 0.7013, 0.2822], ["Si", 0.4082, 0.9149, 0.7533], ["Si", 0.8641, 0.1441, 0.843], ["O", 0.6309, 0.8821, 0.6791], ["Si", 0.3087, 0.8636, 0.3319], ["Hf", 0.4533, 0.681, 0.6862], ["O", 0.7594, 0.8724, 0.7592], ["O", 0.8806, 0.5613, 0.6128], ["O", 0.6585, 0.5036, 0.7352], ["O", 0.1434, 0.2742, 0.6328], ["O", 0.3109, 0.31, 0.5568], ["Si", 0.6541, 0.1415, 0.7086], ["Hf", 0.7338, 0.6321, 0.5992], ["O", 0.9635, 0.2092, 0.8894], ["O", 0.5282, 0.572, 0.3961], ["Si", 0.7662, 0.9634, 0.7133], ["O", 0.9361, 0.0451, 0.3621], ["O", 0.3959, 0.8021, 0.7162], ["O", 0.837, 0.883, 0.4375], ["Si", 0.5528, 0.984, 0.5046], ["O", 0.4333, 0.8473, 0.3496], ["O", 0.6802, 0.3306, 0.4522], ["Si", 0.526, 0.2156, 0.4643], ["O", 0.8945, 0.0081, 0.6777], ["O", 0.6174, 0.6339, 0.6589], ["O", 0.6445, 0.5654, 0.2816], ["O", 0.3612, 0.2508, 0.7596], ["Hf", 0.3124, 0.4529, 0.4057], ["Si", 0.069, 0.0653, 0.8014], ["O", 0.4171, 0.4138, 0.6865], ["O", 0.7227, 0.7953, 0.3408], ["Si", 0.813, 0.3652, 0.4843], ["O", 0.1775, 0.4211, 0.4569], ["Hf", 0.2902, 0.5197, 0.2681], ["O", 0.9423, 0.3451, 0.6124], ["O", 0.2708, 0.1526, 0.6395], ["O", 0.138, 0.0443, 0.4094], ["O", 0.719, 0.8369, 0.5904], ["Hf", 0.8038, 0.3821, 0.6504], ["Si", 0.6988, 0.8717, 0.4602], ["O", 0.7176, 0.0226, 0.8589], ["O", 0.6954, 0.9802, 0.4966], ["O", 0.5001, 0.0622, 0.726], ["O", 0.2944, 0.9698, 0.3664], ["O", 0.485, 0.2588, 0.5152], ["O", 0.3194, 0.5369, 0.6268], ["O", 0.4516, 0.4493, 0.4751], ["O", 0.5755, 0.5004, 0.5586], ["O", 0.0315, 0.91, 0.8157], ["O", 0.0548, 0.7329, 0.2362], ["O", 0.7532, 0.0915, 0.7323], ["O", 0.4821, 0.881, 0.8979], ["O", 0.997, 0.7579, 0.4622], ["Si", 0.5668, 0.9013, 0.8483], ["O", 0.3253, 0.5441, 0.3421], ["Si", 0.5703, 0.6269, 0.2483], ["O", 0.0199, 0.2852, 0.53], ["O", 0.1793, 0.6873, 0.4715], ["O", 0.6047, 0.719, 0.4795], ["O", 0.45, 0.3565, 0.8515], ["Hf", 0.5128, 0.7311, 0.3547], ["Si", 0.5787, 0.488, 0.6847], ["O", 0.7272, 0.5885, 0.4506], ["Si", 0.031, 0.3021, 0.4707], ["Hf", 0.1253, 0.4328, 0.6571], ["O", 0.7239, 0.6646, 0.808], ["O", 0.4931, 0.9259, 0.8023], ["Si", 0.7846, 0.597, 0.7707], ["Hf", 0.6314, 0.9541, 0.6086], ["O", 0.83, 0.7072, 0.5356], ["Si", 0.8027, 0.9094, 0.3802], ["O", 0.9702, 0.4523, 0.6949], ["O", 0.6765, 0.1502, 0.6488], ["O", 0.7843, 0.2759, 0.5355], ["O", 0.5487, 0.0182, 0.5607], ["O", 0.8296, 0.0936, 0.5853], ["Hf", 0.8999, 0.3995, 0.7698], ["Si", 0.4553, 0.3795, 0.5296], ["Hf", 0.9115, 0.964, 0.6085], ["O", 0.0805, 0.0744, 0.5707], ["O", 0.9152, 0.7059, 0.7398], ["O", 0.3117, 0.8933, 0.2722], ["O", 0.1246, 0.3107, 0.7239], ["Si", 0.0685, 0.1335, 0.3978], ["O", 0.5421, 0.0848, 0.4675], ["O", 0.1405, 0.3406, 0.2658], ["O", 0.0914, 0.472, 0.7889], ["O", 0.1387, 0.8112, 0.5463], ["O", 0.2211, 0.6324, 0.2405], ["O", 0.1084, 0.0531, 0.7431], ["O", 0.4085, 0.1843, 0.4241], ["O", 0.9449, 0.0915, 0.8076], ["Si", 0.3109, 0.6459, 0.5902], ["O", 0.4427, 0.7801, 0.6118], ["O", 0.8781, 0.5198, 0.5014], ["H", 0.0177, 0.669, 0.2096], ["H", 0.7627, 0.7506, 0.2077], ["H", 0.0901, 0.2459, 0.2724], ["H", 0.7095, 0.6291, 0.3046], ["H", 0.5273, 0.4459, 0.8497], ["H", 0.9666, 0.8579, 0.8405], ["H", 0.3865, 0.8188, 0.898], ["H", 0.9312, 0.239, 0.9167]]}, "definitions": "The barrier for holes is the channel's valence edge less the insulator's, and that for electrons is the insulator's conduction edge less the channel's. By our own rule, the glass's valence edge passes over one filled level for every 20 anions, which in oxides usually puts it 0.2 to 0.7 eV under the highest, and with nitrogen can put it further. Its conduction edge passes over up to as many empty levels that are spread over fewer than ten atoms.", "run_times": ["r²SCAN and HSE06 on the channel in our DFT code, 2 runs (3 to 12 atoms): 24 to 45 s each on 16 vCPUs (AMD EPYC, Intel Xeon).", "melt, quench and vibrations of the glass with PET-MAD, 6 runs (111 atoms): 2,100 to 2,562 s each on 4 vCPUs (AMD EPYC).", "r²SCAN relaxation of the glass in our DFT code, 6 runs (111 atoms): 136 to 384 s each on 16 vCPUs (AMD EPYC, Intel Xeon).", "levels of the glass in our DFT code, once with HSE06 and twice with dielectric-dependent PBE0, 6 runs (111 atoms): 381 to 595 s each on 16 vCPUs (AMD EPYC, Intel Xeon).", "melt and quench of the film with PET-MAD, 16 runs (141 atoms): 845 to 2,476 s each on 4 vCPUs (AMD EPYC, Intel Xeon).", "relaxation of the sheet on the film with PET-MAD and D3, 16 runs (177 atoms): 141 to 790 s each on 4 vCPUs (AMD EPYC, Intel Xeon).", "r²SCAN+rVV10 relaxation of the stack in our DFT code, 16 runs (177 atoms): 93 to 211 s each on 16 vCPUs (AMD EPYC)."]}